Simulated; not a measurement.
{"formula": "Tl4SrZn3F12", "space_group": "Im-3m", "property": "Bader charges", "method": {"name": "r²SCAN, with Bader's analysis of the density", "program": "our DFT code", "known_error": "In our tests on over 100 crystals, our DFT code's and VASP's mean charges of an element differed by 0.01 e in the median, and by about 0.3 e at most, in perchlorates, where our DFT code's match a calculation with all the electrons."}, "notes": ["A Bader charge is not an oxidation state: in a salt it's usually smaller, and in an alloy it also counts how the atoms share the space.", "Our own script averages the atoms' charges, and gives any maximum of the density on a bond between two like atoms of a non-metal or metalloid to those atoms.", "The values leave out spin–orbit coupling.", "The remaining notes are on the crystal's structure and ground state.", "Without spin–orbit coupling, the gap in r²SCAN of a halide of Tl or Pb is typically about 10% too narrow.", "With spin–orbit coupling a gap in r²SCAN is usually too narrow, so it needn't be nearer the real one than the gap without."], "values": {"mean_charges_e": {"Tl": 0.88, "Sr": 1.68, "Zn": 1.51, "F": -0.81}, "mean_basin_volumes_Å3": {"Tl": 26.3, "Sr": 15.1, "Zn": 8.7, "F": 13.6}}, "structure": {"cell": {"a": 8.525}, "sites": [["Tl", "8c", 0.25, 0.25, 0.25], ["Sr", "2a", 0, 0, 0], ["Zn", "6b", 0, 0.5, 0.5], ["F", "12d", 0.25, 0, 0.5], ["F", "12e", 0.2731, 0, 0]], "relaxed_in": "r²SCAN", "starting_structure": "a calculated one from the Alexandria database"}, "ground_state": {"method": "r²SCAN", "program": "our DFT code", "energy_above_hull_meV_per_atom": 38, "magnetic_order": "none"}, "run_times": {"this_property": ["Our DFT code, r²SCAN single point with Bader charges (20 atoms, 5×5×5 k-mesh): 13 s on 4 vCPUs (Intel Xeon)."]}}